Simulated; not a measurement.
{"what": "The passage of one Ag atom through monolayer 1T-TiS₂ with one S vacancy in the upper face.", "series": ["Metals through monolayer 1T-TiS₂ with one S vacancy in the upper face (the metal changes)", "Ag through openings in monolayer 1T-TiS₂ (the opening changes)", "Ag through sheets with one chalcogen vacancy in the upper face (the sheet changes)"], "method": "Plane-wave PAW DFT in our DFT code, with a smooth cutoff about 420 eV, Gaussian smearing of 0.05 eV, a dipole correction and a search for lower electronic states at each minimum and top. Structures, and every value that names no other method, are from r²SCAN+rVV10 on a shifted 2×2 k-mesh, at its own lattice constant. The values of HSE06+rVV10, rev-vdW-DF2, RPBE are single points at those structures, and not their own minima or saddles. HSE06's rVV10 has our DFT code's own fitted damping. RPBE has no dispersion. Each value under energies includes the change that r²SCAN+rVV10 gave on a shifted 4×4 k-mesh. The periodic cell is neutral, with one guest, and the sheet free-standing, with no substrate, metal film or field. Energies are static, with no zero-point or thermal terms, and with collinear spin and no spin–orbit coupling.", "search": "The learned potential PET-MAD-S 1.6 proposed the structures: it dropped the atom on up to ten spots of each face (or of one, where they're alike) and put it at 16 random places in the sheet, all within 2.6 Å of the defect's middle, and relaxed 15 ways through, of which 2 had their minima relaxed in DFT. The minima and tops given here were then relaxed in r²SCAN+rVV10, with every atom free and the cell fixed, the tops by a climbing elastic band. The atom was also dropped into the widest channel in r²SCAN+rVV10 itself. The path is the lowest over all those hops, which may be joined through copies by symmetry. Hops that looked far lower than the highest weren't climbed. No path was tried on which the atom stays behind in place of one of the sheet's, so a lower route may exist.", "lab_check": "The barriers are unchecked, as we found no measured one for a metal's passage through a known opening. Against related measurements, mostly on supported sheets or bulk crystals, r²SCAN+rVV10 missed two of our marks. Taking a top under the free atom's energy plus 0.3 eV as passable, it gave 4 of 5 reported outcomes (3 of them inferred with DFT's help), but not the only one that was blocked, Au at bilayer silica. For K on graphene it gave a binding 46% (0.46 eV) stronger, and a height just over 7% lower, than those on graphite, against marks of 25% and 7%. It met our marks on 6 bond lengths in graphene's holes (1.2% off on average; 4 are EXAFS fits of N-doped carbon powders) and on adatoms' sites and magnetism (5 of 6 right, but not Co's site).", "known_errors": "The search can miss a lower path or minimum. A second one, with other random starts and twice the effort, moved 5 of 58 random cases' barriers by over 0.1 eV: one down by 0.4 eV (53%), and four up by 8 to 14%. Another learned potential led DFT to a barrier over 0.1 eV lower in 2 of 27 (by 4 to 5%), and to such a deeper minimum in 1 of 28 (by 7% of its binding). Cells about twice as large moved 10 barriers by 0.05 eV on average (1.5% of their mean, but 45% of the smallest), and their binding energies by up to 7%, though the cases that depend most on the k-mesh weren't among them. In 4 cases VASP, on the same structures, differed by up to 0.02 eV in the barrier (at most 8%) and up to 0.13 eV in the binding energy (29% of that one).", "definitions": "A minimum counts if the guest has pulled none of the sheet's atoms from its place and lies within 3.4 Å of the defect's axis, or else only where no other was found. A landing is the lowest such one that an atom dropped from that side relaxed into, which can lie within the sheet, or at which the proposed paths stopped at over 1.9 Å from the middle on that side, if the way from there has the same top. A barrier is the path's top over that landing, so it leaves out the energy to get away again afterwards. The binding energy is the free atom's and the empty sheet's, less that of the deepest minimum that counts, which needn't lie on the path. A height is over the sheet's middle plane, as that lies about the atom. The solid metal is fcc Ag.", "empty_sheet": {"cell": "Ti16S31", "unstrained_lattice_constant_A": 3.411, "faces_are_alike": false, "widest_straight_channel_radius_to_the_nuclei_A": 1.9, "cell_moment_muB": {"r²SCAN+rVV10": 1.98, "HSE06+rVV10": 2.0, "rev-vdW-DF2": 1.12, "RPBE": 1.4}, "work_function_of_the_upper_face_eV": 5.68, "about": "This is the lowest form that was found from starts near the plain cut. One whose atoms have hopped to other sites could be lower.", "largest_move_as_the_opening_relaxed_A": 0.4}, "free_atom_moment_muB": {"r²SCAN+rVV10": 1.0, "HSE06+rVV10": 1.0, "rev-vdW-DF2": 1.0, "RPBE": 1.0}, "outcome": "In r²SCAN+rVV10 the cell's moment is 0 μB at the upper landing and 3 at the top, so the barrier assumes that the spin changes freely on the way.", "energies": {"barrier_from_above_eV": {"r²SCAN+rVV10": 2.26, "HSE06+rVV10": 1.95, "rev-vdW-DF2": 2.29, "RPBE": 2.41}, "barrier_from_below_eV": {"r²SCAN+rVV10": 1.96, "HSE06+rVV10": 2.0, "rev-vdW-DF2": 1.81, "RPBE": 2.2}, "binding_energy_eV": {"r²SCAN+rVV10": 2.33, "HSE06+rVV10": 1.96, "rev-vdW-DF2": 2.16, "RPBE": 1.34}, "top_over_the_free_atom_eV": {"r²SCAN+rVV10": -0.07, "HSE06+rVV10": -0.01, "rev-vdW-DF2": 0.13, "RPBE": 1.07}, "deepest_minimum_over_the_solid_metal_eV": {"r²SCAN+rVV10": 0.83}, "top_over_the_solid_metal_eV": {"r²SCAN+rVV10": 3.09}, "deepest_minimum_over_an_adatom_on_the_perfect_sheet_eV": {"r²SCAN+rVV10": -0.18, "HSE06+rVV10": -0.09, "rev-vdW-DF2": -0.28, "RPBE": -0.04}, "top_over_an_adatom_on_the_perfect_sheet_eV": {"r²SCAN+rVV10": 2.09, "HSE06+rVV10": 1.87, "rev-vdW-DF2": 2.01, "RPBE": 2.37}}, "agreement": {"barrier_from_above": "The 4 functionals span 0.46 eV (20% of r²SCAN+rVV10's value), and agree on the sign.", "binding_energy": "The 4 functionals span 0.99 eV (42% of r²SCAN+rVV10's value), and agree on the sign.", "top_over_the_free_atom": "The 4 functionals span 1.14 eV, and differ in sign."}, "rates": {"about": "log₁₀ of the passages a second of an atom at the upper landing, by Arrhenius's law with an assumed, and not calculated, attempt frequency of 10¹³ per second. It leaves out getting away on the far side, and the atom's leaving by easier ways.", "at_100_C": {"r²SCAN+rVV10": -17.5, "HSE06+rVV10": -13.3, "rev-vdW-DF2": -17.9, "RPBE": -19.5, "spread_in_decades": 6.2}, "at_400_C": {"r²SCAN+rVV10": -3.9, "HSE06+rVV10": -1.6, "rev-vdW-DF2": -4.1, "RPBE": -5.0, "spread_in_decades": 3.4}}, "landing_from_above": {"height_A": 1.72, "nearest_neighbours_A": {"Ti": [2.82, 2.83, 2.83]}, "guest_hirshfeld_moment_muB": 0.0, "guest_bader_charge_e": -0.1, "largest_move_of_a_sheet_atom_A": 0.18, "cell_moment_muB": {"r²SCAN+rVV10": 0.0, "HSE06+rVV10": 0.0, "rev-vdW-DF2": 0.0, "RPBE": 0.0}, "work_function_of_the_upper_face_eV": 5.46}, "landing_from_below": {"height_A": -2.93, "nearest_neighbours_A": {"S": [2.54, 2.55, 2.61], "Ti": [2.87]}, "guest_hirshfeld_moment_muB": 0.0, "guest_bader_charge_e": 0.56, "largest_move_of_a_sheet_atom_A": 0.15, "cell_moment_muB": {"r²SCAN+rVV10": 3.0, "HSE06+rVV10": 3.0, "rev-vdW-DF2": 2.36, "RPBE": 2.77}, "work_function_of_the_upper_face_eV": 5.68}, "top_of_the_path": {"height_A": -0.21, "nearest_neighbours_A": {"S": [2.38, 2.45, 2.48], "Ti": [2.53, 2.53, 2.76]}, "guest_hirshfeld_moment_muB": 0.03, "guest_bader_charge_e": 0.17, "sheet_bonds_opened": ["S–Ti from 2.39 to 3.69 Å"], "largest_move_of_a_sheet_atom_A": 0.7, "cell_moment_muB": {"r²SCAN+rVV10": 3.0, "HSE06+rVV10": 3.0, "rev-vdW-DF2": 2.57, "RPBE": 2.86}, "work_function_of_the_upper_face_eV": 5.68, "energy_of_bending_the_sheet_alone_eV": 1.91}, "path": {"about": "From above to below, in r²SCAN+rVV10, without the finer mesh. Energies count from the landing from above, and the images' include the smearing's entropy.", "steps": [{"minimum_eV": 0.0, "height_A": 1.72, "nearest_neighbours_A": {"Ti": [2.82, 2.83, 2.83]}}, {"hop": "climbed", "top_eV": 2.28, "images_height_A": [1.72, 1.49, 1.07, 0.51, -0.21, -1.13, -1.98, -2.74, -2.95], "images_eV": [0.02, 0.27, 1.13, 1.9, 2.28, 1.78, 1.29, 0.75, 0.38], "images_cell_moment_muB": [0.0, 0.0, 1.2, 3.0, 3.0, 3.0, 3.0, 3.0, 3.0]}, {"minimum_eV": 0.37, "height_A": -2.95, "nearest_neighbours_A": {"S": [2.56, 2.56, 2.56]}}, {"hop": "climbed", "top_eV": 0.44, "images_height_A": [-2.95, -3.03, -3.02, -2.97, -2.93], "images_eV": [0.38, 0.44, 0.42, 0.36, 0.32], "images_cell_moment_muB": [3.0, 3.0, 3.0, 3.0, 3.0]}, {"minimum_eV": 0.32, "height_A": -2.93, "nearest_neighbours_A": {"S": [2.54, 2.55, 2.61], "Ti": [2.87]}}], "crosses_this_far_from_the_axis_A": 0.4, "higher_paths_tops_eV": [2.38]}, "structures": {"about": "Cartesian positions in Å, from r²SCAN+rVV10, of the guest and of 24 of the sheet's atoms about its way.", "cell": [[13.645, 0.0, 0.0], [-6.822, 11.817, 0.0], [0.0, 0.0, 17.0]], "empty": ["Ti -1.99 1.11 -0.25", "S -1.68 -0.97 -1.39", "Ti -3.43 4.00 0.07", "S -1.72 2.87 1.35", "S -3.55 2.06 -1.51", "Ti -0.02 -2.27 -0.25", "S 1.62 -2.92 1.35", "S 0.01 -4.10 -1.51", "Ti 2.00 1.15 -0.21", "S 3.35 0.04 1.37", "S 1.65 -0.95 -1.35", "Ti 0.01 3.92 -0.02", "S 1.71 2.89 1.37", "S 0.00 1.90 -1.35", "S -1.72 4.93 -1.38", "Ti 3.41 -1.94 -0.01", "S 3.56 2.05 -1.51", "Ti -5.21 0.97 0.05", "S -3.34 0.03 1.36", "S -5.14 -0.99 -1.39", "Ti -1.76 -4.99 0.05", "Ti -3.42 -1.97 0.00", "S -1.64 -2.91 1.36", "S -3.42 -3.96 -1.38"], "landing_from_above": ["Ag 0.00 -0.02 1.62", "Ti -1.84 1.07 -0.24", "S -1.70 -0.98 -1.47", "Ti -3.42 3.98 0.08", "S -1.66 2.86 1.37", "S -3.52 2.04 -1.45", "Ti 0.00 -2.13 -0.25", "S 1.65 -2.87 1.36", "S 0.00 -4.07 -1.46", "Ti 1.84 1.06 -0.24", "S 3.31 0.01 1.36", "S 1.70 -0.98 -1.47", "Ti 0.00 3.95 -0.01", "S 1.66 2.86 1.37", "S 0.00 1.97 -1.46", "S -1.73 4.93 -1.39", "Ti 3.43 -1.98 -0.03", "S 3.52 2.04 -1.45", "Ti -5.15 0.97 0.08", "S -3.31 0.01 1.36", "S -5.13 -0.96 -1.39", "Ti -1.73 -4.94 0.07", "Ti -3.42 -1.98 -0.03", "S -1.65 -2.87 1.36", "S -3.40 -3.96 -1.39"], "landing_from_below": ["Ag -1.68 0.98 -2.96", "Ti -2.02 1.17 -0.11", "S -1.67 -0.98 -1.32", "Ti -3.45 4.05 0.05", "S -1.71 2.91 1.41", "S -3.56 2.06 -1.51", "Ti 0.03 -2.32 -0.22", "S 1.66 -2.93 1.36", "S 0.00 -4.11 -1.53", "Ti 2.02 1.13 -0.21", "S 3.37 0.02 1.36", "S 1.66 -0.96 -1.37", "Ti 0.00 3.99 0.05", "S 1.71 2.87 1.36", "S 0.01 1.93 -1.32", "S -1.70 4.93 -1.39", "Ti 3.39 -1.96 -0.02", "S 3.56 2.06 -1.52", "Ti -5.23 0.96 0.05", "S -3.38 0.02 1.41", "S -5.12 -0.99 -1.39", "Ti -1.75 -5.01 0.04", "Ti -3.45 -2.00 0.05", "S -1.63 -2.91 1.36", "S -3.42 -3.95 -1.38"], "top_of_the_path": ["Ag -0.36 -0.13 -0.34", "Ti -2.13 1.62 0.09", "S -1.71 -1.46 -1.88", "Ti -3.54 4.16 0.15", "S -1.80 3.18 1.65", "S -3.60 2.20 -1.45", "Ti 0.04 -2.62 -0.55", "S 1.57 -2.95 1.23", "S 0.02 -4.45 -1.73", "Ti 2.05 1.20 -0.14", "S 3.35 0.01 1.38", "S 1.71 -0.97 -1.42", "Ti 0.05 4.13 0.23", "S 1.72 2.89 1.47", "S -0.12 2.08 -1.18", "S -1.70 4.99 -1.25", "Ti 3.44 -2.00 0.01", "S 3.56 2.06 -1.48", "Ti -5.19 0.98 0.01", "S -3.25 -0.02 1.25", "S -5.14 -0.95 -1.45", "Ti -1.77 -5.12 -0.03", "Ti -3.27 -2.00 -0.28", "S -1.58 -2.94 1.13", "S -3.48 -4.11 -1.47"]}, "run_times": ["relaxation with r²SCAN+rVV10 in our DFT code (3 atoms): 6 s on 8 vCPUs (AMD EPYC).", "starting structures, relaxed by the learned potential PET-MAD-S 1.6 (47 atoms): 35 s on 4 vCPUs (AMD EPYC).", "r²SCAN+rVV10 relaxations in our DFT code, with searches for lower electronic states, 22 runs (47 to 48 atoms): 149 to 552 s each on 16 vCPUs (AMD EPYC).", "a search for resting places and paths, by the learned potential PET-MAD-S 1.6 (48 atoms): 482 s on 8 vCPUs (AMD EPYC).", "r²SCAN+rVV10 climbing elastic band in our DFT code, with a search for lower electronic states at its top, 3 runs (48 atoms): 572 to 2,592 s each on 16 vCPUs (AMD EPYC).", "single points in our DFT code, with searches for lower electronic states, by r²SCAN+rVV10, rev-vdW-DF2, RPBE, 5 runs (1 to 48 atoms): 34 to 1,277 s each on 16 vCPUs (AMD EPYC).", "HSE06+rVV10 single point in our DFT code, started from r²SCAN+rVV10's, with searches for lower electronic states, 5 runs (1 to 48 atoms): 17 to 75 s each on one H200.", "single points in our DFT code, with searches for lower electronic states, by r²SCAN+rVV10 (47 atoms): 211 s on 16 vCPUs (AMD EPYC).", "r²SCAN+rVV10 relaxation of the solid metal in our DFT code (1 atoms): 7 s on 8 vCPUs (AMD EPYC)."]}